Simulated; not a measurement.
{"formula": "C13H23BN2", "space_group": "P2_1", "property": "Bader charges", "method": {"name": "r²SCAN+rVV10, with Bader's analysis of the density", "program": "our DFT code", "known_error": "In our tests on over 100 crystals, our DFT code's and VASP's mean charges of an element differed by 0.01 e in the median, and by about 0.3 e at most, in perchlorates, where our DFT code's match a calculation with all the electrons."}, "notes": ["Sites are numbered by element in the order of the structure's list, and are given only where an element's atoms differ by 0.05 e or more.", "A Bader charge is not an oxidation state: in a salt it's usually smaller, and in an alloy it also counts how the atoms share the space.", "Our own script averages the atoms' charges, and gives any maximum of the density on a bond between two like atoms of a non-metal or metalloid to those atoms.", "The remaining notes are on the crystal's structure and ground state.", "In a crystal of molecules, the gap in r²SCAN+rVV10 was typically 35 to 45% narrower than by G₀W₀ in our tests."], "values": {"mean_charges_e": {"C": 0.09, "H": -0.02, "B": 1.91, "N": -1.34}, "charges_of_unlike_sites_e": {"C1": 0.39, "C2": 0.6, "C3": 0.39, "C4": 0.32, "C5": -0.47, "C6": 0.03, "C7": 0.01, "C8": 0.34, "C9": 0.03, "C10": -0.49, "C11": 0.01, "C12": 0.03, "C13": 0.01, "H1": 0.13, "H2": -0.04, "H3": 0.1, "H4": -0.6, "H5": -0.03, "H6": -0.02, "H7": -0.05, "H8": 0.12, "H9": 0.06, "H10": 0.04, "H11": 0.06, "H12": -0.03, "H13": 0.05, "H14": -0.03, "H15": 0.08, "H16": 0.0, "H17": -0.07, "H18": -0.03, "H19": -0.03, "H20": -0.02, "H21": -0.04, "H22": -0.05, "H23": -0.04}, "mean_basin_volumes_Å3": {"C": 8.7, "H": 6.5, "B": 2.6, "N": 11.1}}, "structure": {"cell": {"a": 9.077, "b": 6.896, "c": 9.414, "beta": 101.15}, "sites": [["C", "2a", 0.0039, 0, 0.4308], ["C", "2a", 0.0826, 0.4557, 0.3619], ["C", "2a", 0.1242, 0.9985, 0.5409], ["C", "2a", 0.165, 0.951, 0.808], ["C", "2a", 0.1591, 0.5649, 0.1072], ["C", "2a", 0.2118, 0.468, 0.9788], ["C", "2a", 0.2509, 0.7516, 0.1551], ["C", "2a", 0.2716, 0.4672, 0.5944], ["C", "2a", 0.3513, 0.7374, 0.3051], ["C", "2a", 0.3576, 0.3637, 0.2831], ["C", "2a", 0.374, 0.3961, 0.016], ["C", "2a", 0.4045, 0.2681, 0.1507], ["C", "2a", 0.4481, 0.5539, 0.326], ["H", "2a", -0.0035, 0.0189, 0.316], ["H", "2a", 0.0422, 0.6081, 0.0674], ["H", "2a", 0.1056, 0.8665, 0.8764], ["H", "2a", 0.1146, 0.2515, 0.1871], ["H", "2a", 0.136, 0.3461, 0.9425], ["H", "2a", 0.1757, 0.8761, 0.1546], ["H", "2a", 0.2013, 0.5691, 0.8873], ["H", "2a", 0.2423, 0.0143, 0.5416], ["H", "2a", 0.1941, 0.0919, 0.8582], ["H", "2a", 0.2677, 0.8763, 0.7961], ["H", "2a", 0.2659, 0.4083, 0.7005], ["H", "2a", 0.2792, 0.7391, 0.3859], ["H", "2a", 0.321, 0.6122, 0.608], ["H", "2a", 0.3219, 0.7877, 0.0765], ["H", "2a", 0.3415, 0.3748, 0.5421], ["H", "2a", 0.3432, 0.1313, 0.1278], ["H", "2a", 0.3872, 0.258, 0.3715], ["H", "2a", 0.4037, 0.3177, 0.924], ["H", "2a", 0.4217, 0.8675, 0.3256], ["H", "2a", 0.4495, 0.5217, 0.0322], ["H", "2a", 0.4634, 0.0688, 0.7382], ["H", "2a", 0.4756, 0.7295, 0.8256], ["H", "2a", 0.5068, 0.5473, 0.4393], ["B", "2a", 0.1768, 0.4029, 0.2381], ["N", "2a", 0.0695, 0.9719, 0.6663], ["N", "2a", 0.121, 0.4742, 0.508]], "relaxed_in": "r²SCAN+rVV10", "starting_structure": "a measured one from the Crystallography Open Database"}, "ground_state": {"method": "r²SCAN+rVV10", "program": "our DFT code", "energy_above_hull_meV_per_atom": 170, "magnetic_order": "none"}, "notes_on_the_results": {"notes": ["The remaining notes are on the crystal's structure and ground state.", "Its volume ends 6% smaller than in the measured structure from which it began. The calculation leaves out thermal and zero-point expansion."]}, "run_times": {"this_property": ["Our DFT code, r²SCAN+rVV10 single point with Bader charges (78 atoms, 64 k-points): 42 s on 16 vCPUs (AMD EPYC)."]}}